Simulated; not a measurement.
{"formula": "Na2In3GaBr6", "space_group": "C2/m", "property": "effective masses", "method": {"name": "r²SCAN+rVV10 without spin–orbit coupling or phonons, as the bare bands' conductivity masses, averaged over each edge's carriers at 300 K", "program": "The DFT code and BoltzTraP2 26.3.1", "known_error": "In our tests against HSE06 with spin–orbit coupling, r²SCAN's mean masses were 8% off for the electrons of 12 semiconductors and 13% off for the holes of nine, which were mostly too light."}, "notes": ["A carrier's mass is the harmonic mean over directions.", "The distance to the next band is the least at one k-point, among the states within 0.1 eV of the edge.", "Spin–orbit coupling on its heavy atoms can change the masses markedly.", "Coordinates of k are in the reciprocal axes of the conventional cell.", "The remaining notes are on the crystal's structure and ground state.", "The gap of a halide in r²SCAN+rVV10 is typically 25 to 35% too narrow, by our tests."], "values": {"electron_mass_mₑ": 0.38, "electron_masses_by_direction_mₑ": {"along b": 0.32, "along c": 0.34, "normal to the bc plane": 0.56}, "electron_density_of_states_mass_mₑ": 0.62, "effective_density_of_conduction_states_at_300_K_per_cm3": 1.2e+19, "conduction_bottom_at": "zone-boundary point k = (0.5, 0.5, 0)", "distance_to_the_next_conduction_band_eV": 0.24, "hole_mass_mₑ": 0.45, "hole_masses_by_direction_mₑ": {"along c": 0.3, "along b": 0.31, "normal to the bc plane": 5.7}, "hole_density_of_states_mass_mₑ": 0.68, "effective_density_of_valence_states_at_300_K_per_cm3": 1.4e+19, "valence_top_at": "zone-boundary point k = (1, 0, 0)", "distance_to_the_next_valence_band_eV": 0.72}, "structure": {"cell": {"a": 19.667, "b": 4.334, "c": 9.079, "beta": 106.58}, "sites": [["Na", "4i", 0.3299, 0, 0.1687], ["In", "2a", 0, 0, 0], ["In", "4i", 0.335, 0, 0.6792], ["Ga", "2c", 0, 0, 0.5], ["Br", "4i", 0.1696, 0, 0.6028], ["Br", "4i", 0.1745, 0, 0.0604], ["Br", "4i", 0.4845, 0, 0.2541]], "relaxed_in": "r²SCAN+rVV10", "starting_structure": "a calculated one from the Alexandria database"}, "ground_state": {"method": "r²SCAN+rVV10", "program": "dft", "energy_above_hull_meV_per_atom": 82, "magnetic_order": "none"}, "run_times": {"this_property": ["r²SCAN+rVV10 single point with band energies, 6 runs (12 atoms, 24 k-points): from 8 s (bands at 50 k-points) to 22 s (bands at 258 k-points) on 16 vCPUs (Intel Xeon), summing to 90 s.", "BoltzTraP2, band interpolation and Boltzmann transport (12 atoms, 3 bands, 760 irreducible k-points): 32 s on 4 vCPUs (AMD EPYC).", "Together these used 26 vCPU-minutes."]}}